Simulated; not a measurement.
{"formula": "BaZn2As2", "space_group": "Pnma", "property": "relaxed structure and ground state", "method": {"name": "PBE", "program": "dft", "in_general": "The crystal is relaxed with density functional theory in a plane-wave PAW code, using PBE, a GGA functional, with spin. DFT starts from a learned potential's guess (PET-MAD or PET-OMat) where that lies near the starting structure, and from the starting structure too where the guess goes far. A few collinear magnetic orders are tried wherever a moment survives, and the relaxation keeps the starting symmetry unless such an order lowers it. All this is at 0 K, for perfectly ordered crystals, without zero-point energy, spin–orbit coupling, a Hubbard U or long-range dispersion forces."}, "values": {"volume_Å3_per_atom": 23.74, "density_g_per_cm3": 5.85, "formation_energy_eV_per_atom": -0.693, "band_gap_eV": 0.31, "least_direct_gap_eV": 0.31, "magnetic_order": "none"}, "structure": {"cell": {"a": 10.117, "b": 4.283, "c": 10.957}, "sites": [["Ba", "4c", 0.248, 0.25, 0.3256], ["Zn", "4c", 0.0494, 0.25, 0.6172], ["Zn", "4c", 0.0983, 0.25, 0.0499], ["As", "4c", 0.3499, 0.25, 0.0387], ["As", "4c", 0.4777, 0.25, 0.6602]], "relaxed_in": "PBE", "starting_structure": "a measured one from the Crystallography Open Database", "before_relaxation": {"space_group": "Pnma", "cell": {"a": 10.01, "b": 4.246, "c": 10.91}, "sites": [["Ba", "4c", 0.2465, 0.25, 0.3248], ["Zn", "4c", 0.0498, 0.25, 0.6154], ["Zn", "4c", 0.0964, 0.25, 0.05], ["As", "4c", 0.348, 0.25, 0.0386], ["As", "4c", 0.4792, 0.25, 0.6618]]}}, "measured": ["Measured at an unlisted temperature: a = 10.010 Å, b = 4.246 Å and c = 10.910 Å (Zeitschrift für Naturforschung B 33, 151, 1978; COD 7221354). The relaxed volume is 2.4% larger. In the measured cell, the relaxed fractional coordinates put every atom within 0.03 Å of its measured place."], "notes_on_the_results": {"notes": ["Relaxed BaZn₂As₂: space group Pnma, 20 atoms in the primitive cell, 23.74 Å³ per atom, 5.85 g/cm³", "Neighbours: Ba has 7 As at 3.31 to 3.62 Å and 3 Zn (1 at 3.38 and 2 at 3.61 Å) [2 more As at 4.29 to 4.34 Å]. Zn1 has 4 As (2 at 2.52, 1 at 2.54 and 1 at 2.64 Å) [ZnAs₄, with angles of 95, 114 and 116°]. Zn2 has 4 As (1 at 2.55, 2 at 2.58 and 1 at 2.61 Å) and 2 Zn at 3.12 Å [ZnAs₄ tetrahedron, angles 106 to 115°]. As1 has 4 Zn (2 at 2.52, 1 at 2.55 and 1 at 2.64 Å) and 3 Ba (1 at 3.31 and 2 at 3.32 Å). As2 has 4 Zn (1 at 2.54, 2 at 2.58 and 1 at 2.61 Å) and 4 Ba (2 at 3.51 and 2 at 3.62 Å).", "Formation energy: −0.693 eV per atom, from bcc Ba (space group Im-3m), hcp Zn (space group P6_3/mmc) and grey As (space group R-3m).", "Magnetism: no moments survive from a start with parallel spins.", "Band gap (PBE): 0.31 eV, direct, at Γ."]}, "run_times": {"this_calculation": ["PBE single point, 5 runs (20 atoms): from 11 s (36 k-points, light settings) to 35 s (96 k-points) on 4 vCPUs (AMD EPYC), summing to 1.9 min.", "PBE relaxation (20 atoms, 40 k-points, 5 steps): 28 s on 16 vCPUs (AMD EPYC).", "PBE single point with band energies (20 atoms, 60 k-points, bands at 74 k-points): 20 s on 16 vCPUs (Intel Xeon).", "PBE single point with band energies (20 atoms, 60 k-points, bands at 4 k-points): 17 s on 4 vCPUs (AMD EPYC).", "Together these used 21 vCPU-minutes."]}}